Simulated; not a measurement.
{"formula": "K5ClF4", "space_group": "R-3m", "property": "relaxed structure and formation energy", "method": {"name": "r²SCAN", "program": "dft", "known_error": "On oxides and halides in our tests, it missed measured formation enthalpies by 0.07 eV per atom and volumes by 1% on average. Its competing phases and elements may have used any of our builds. Put on one zero, their energies agreed within 0.13 meV per atom in nine of ten, but about one magnetic run in fifty ended in another state."}, "notes": ["A learned potential took the relaxation's first steps, and DFT finished it. No distortion of lower symmetry was looked for, except any that an order of spins or orbitals brings, so the crystal may be unstable against one.", "The hull is built from a list of measured and predicted phases of these elements, in the same method. Most of those were relaxed by a learned potential and then loosely by DFT, which in a few left the potential's cell as it was.", "A label such as K1 counts that element's sites, in the structure's order.", "The formation energy is relative to bcc K, Cl₂ molecules and F₂ molecules.", "Our list of phases has no other structure of this formula, so none was compared.", "The gap of a halide in r²SCAN is typically 25 to 35% too narrow, by our tests."], "structure": {"cell": {"a": 3.892, "c": 47.742}, "sites": [["K", "3a", 0, 0, 0], ["K", "6c", 0, 0, 0.2093], ["K", "6c", 0, 0, 0.3952], ["Cl", "3b", 0, 0, 0.5], ["F", "6c", 0, 0, 0.0929], ["F", "6c", 0, 0, 0.3024]], "relaxed_in": "r²SCAN", "before_relaxation": {"source": "a calculated one from the Alexandria database", "space_group": "R-3m", "cell": {"a": 3.951, "c": 48.775}, "sites": [["K", "3a", 0, 0, 0], ["K", "6c", 0, 0, 0.2085], ["K", "6c", 0, 0, 0.3956], ["Cl", "3b", 0, 0, 0.5], ["F", "6c", 0, 0, 0.0935], ["F", "6c", 0, 0, 0.3022]]}}, "values": {"formation_energy_eV_per_atom": -2.764, "energy_above_hull_meV_per_atom": 27, "cohesive_energy_eV_per_atom": 3.67, "band_gap_eV": 5.22, "gap_is_direct": true, "least_direct_gap_eV": 5.22, "density_g_per_cm3": 2.44, "volume_Å3_per_atom": 20.87, "magnetic_order": "none", "dimensions_of_bonding": 3, "is_polar": false, "nearest_neighbours_Å": {"K–F": 2.69, "K–Cl": 3.03}, "neighbours": {"K1": "6 F at 2.69 Å [KF₆ octahedron]", "K2": "3 F at 2.69 Å and 3 Cl at 3.03 Å [KF₃Cl₃ octahedron, angles 80 to 93°]", "K3": "6 F at 2.69 Å [KF₆ octahedron]", "Cl": "6 K at 3.03 Å", "F1": "6 K at 2.69 Å", "F2": "6 K at 2.69 Å"}, "shortest_distances_of_other_pairs_Å": {"K–K": 3.71}, "lowest_mixture_of_other_formulas": [{"formula": "KF", "space_group": "Fm-3m", "share_of_atoms": 0.8, "formation_energy_eV_per_atom": -2.929, "structure_is_from": "the Materials Project"}, {"formula": "KCl", "space_group": "Fm-3m", "share_of_atoms": 0.2, "formation_energy_eV_per_atom": -2.238, "structure_is_from": "the Materials Project"}], "energy_above_that_mixture_meV_per_atom": 27}, "notes_on_the_results": {"notes": ["The relaxed crystal is itself among the listed phases, one from Alexandria.", "No moments survive from a start with parallel spins.", "The band gap is direct, at Γ."]}, "run_times": {"relaxation_and_ground_state": ["The learned potential PET-MAD, first guess at the structure, which DFT may not use (10 atoms): 16 s on 4 vCPUs (Intel Xeon).", "r²SCAN single point, 2 runs (10 atoms): 8 s (49 k-points, spin-polarised) and 10 s (200 k-points) on 4 vCPUs (Intel Xeon).", "r²SCAN relaxation (10 atoms, 49 k-points, 4 steps): 6 s on 4 vCPUs (Intel Xeon).", "r²SCAN single point with band energies, 2 runs (10 atoms, 49 k-points): 7 s (bands at 3 k-points) and 11 s (bands at 38 k-points) on 4 vCPUs (Intel Xeon).", "Together these used 3.9 vCPU-minutes."]}}